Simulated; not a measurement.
{"formula": "LiBaAgGeS4", "space_group": "I-4", "property": "orbital make-up of the electronic states", "method": {"name": "r²SCAN, with Löwdin's projections of the states", "program": "our DFT code", "known_error": "In our tests on 61 crystals, our DFT code and VASP agreed within 0.05 eV on a centre and 1 point on a share nine times in ten, but another choice of orbitals often changes a share by 10 to 60% of itself, and typically moves a centre by 0.1 eV, or by 0.3 for an early metal's d and 0.7 for a metal's p."}, "notes": ["Our DFT code projects the states on free atoms' orbitals, made orthogonal by Löwdin's method, and our own script averages over energy, so counts and shares are approximate.", "A shell's centre is the mean energy of the middle 80% of its filled states, over all its element's atoms, and its marks are the means around their 10% and 90% points. Its count includes its share of the bonds, so a formally empty shell has one too.", "Energies are from the valence-band top, and states are counted down to −12 eV, or −17 for Ba 5p, Ge 4s, Ge 4p and S 3p. A shell may have gaps between its marks, so its centre is a mean and needn't be a level. Weight in a distant band can pull a mark far out, and the centre too.", "The shares of the highest filled and the lowest empty state are means over any states that are degenerate with them. Those within 0.3 eV can differ, since a flatter band nearby can outweigh that state.", "The rest of the states lies in shells that aren't named, such as most elements' outer s, or in no orbital, as between the atoms. Most metals' empty p shells aren't projected on, so their neighbours' counts and shares take in part of that weight.", "The empty d shell of Ba is projected on for the shares, and not for the counts.", "The d shell of Ba is wide enough to take in part of the neighbours' states, so its weight in the filled states can be too high.", "These states are calculated without spin–orbit coupling, which would split Ba 5p.", "The remaining notes are on the crystal's structure and ground state.", "r²SCAN puts Cu's and Ag's filled d levels too high, so such a compound's gap is typically 0.6 to 1.1 eV too narrow, and can close."], "structure": {"cell": {"a": 6.73, "c": 8.157}, "sites": [["Li", "2a", 0, 0, 0], ["Ag", "2b", 0, 0, 0.5], ["Ba", "2c", 0, 0.5, 0.25], ["Ge", "2d", 0, 0.5, 0.75], ["S", "8g", 0.1832, 0.3025, 0.9068]], "relaxed_in": "r²SCAN", "starting_structure": "a calculated one from the Open Quantum Materials Database"}, "values": {"filled_shells": {"Ag 4d": {"electrons_per_atom": 9.9, "centre_eV": -3.26, "lower_mark_eV": -4.3, "upper_mark_eV": -1.5}, "Ba 5p": {"electrons_per_atom": 6.0, "centre_eV": -12.61, "lower_mark_eV": -13.3, "upper_mark_eV": -12.0}, "Ge 4s": {"electrons_per_atom": 1.2, "centre_eV": -10.48, "lower_mark_eV": -14.4, "upper_mark_eV": -7.3}, "Ge 4p": {"electrons_per_atom": 2.2, "centre_eV": null, "lower_mark_eV": null, "upper_mark_eV": -3.0}, "S 3p": {"electrons_per_atom": 5.0, "centre_eV": -2.71, "lower_mark_eV": -5.3, "upper_mark_eV": -1.1}}, "shares_within_0.3_eV_of_the_valence_band_top_percent": {"S 3p": 71, "Ag 4d": 24, "Ge 4p": 1, "the rest": 3}, "shares_within_0.3_eV_of_the_conduction_band_bottom_percent": {"S 3p": 30, "Ba 5d": 30, "Ge 4s": 28, "Ag 4d": 2, "the rest": 11}, "shares_of_the_highest_filled_state_percent": {"S 3p": 75, "Ag 4d": 23, "the rest": 2}, "shares_of_the_lowest_empty_state_percent": {"Ba 5d": 33, "Ge 4s": 28, "S 3p": 27, "Ag 4d": 2, "the rest": 10}}, "ground_state": {"method": "r²SCAN", "program": "our DFT code", "energy_above_hull_meV_per_atom": 0, "magnetic_order": "none"}, "notes_on_the_results": {"notes": ["Part of Ge 4p lies far down, among the s bands, which pull its lower mark down to −13.1 eV, and can pull its centre too, which comes out at −6.81 eV, so neither is given as a value.", "The highest energy at which Ba 5p holds most of the states is −11.85 eV, and the next band begins 4.05 eV above that."]}, "run_times": {"this_property": ["Our DFT code, r²SCAN single point with density of states, 2 runs (8 atoms, 6×6×6 k-mesh, 12×12×12 k-mesh for the density of states): 33 to 37 s each on 16 vCPUs (Intel Xeon).", "Of these, the runs added for the analysis of the shells (methods run: r²SCAN) used 8.8 vCPU-minutes.", "Of these, the runs added for the analysis of the band edges (methods run: r²SCAN) used 9.9 vCPU-minutes.", "A calculation may also rest on runs that weren't added for it."]}}